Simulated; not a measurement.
{"formula": "Sc4CoCu2Zn", "space_group": "R-3m", "property": "magnetic ordering temperature, exchange couplings and magnons", "method": {"name": "r²SCAN linear response, with a classical Monte Carlo", "program": "The DFT code and UppASD 6.0.2"}, "notes": ["The spins are turned slightly, with all the electrons free to relax, and the energy is mapped on E = −Σ J e·e over pairs of unit vectors, so a positive J favours parallel spins.", "The model leaves out anisotropy, which can hold a collinear order against a small gain.", "The Curie–Weiss temperature is much rougher than an ordering temperature, and can have the wrong sign where couplings compete.", "A coupling's neighbours are the number of such pairs that an atom of its first site has, on average.", "An element's sites are numbered as they come in the structure.", "The remaining notes are on the crystal's structure and ground state.", "r²SCAN puts the magnetic metals Cr, Fe and Co too low in energy beside many of their compounds, so one that has been made can seem unstable, most of all where that element is among its competing phases.", "r²SCAN can give a metal moments that are too large, or that the real one lacks, and can choose the wrong order."], "caution": "Some of these results are doubtful; see the notes after them.", "structure": {"cell": {"a": 4.578, "c": 22.496}, "sites": [["Sc", "6c", 0, 0, 0.1204], ["Sc", "6c", 0, 0, 0.3711], ["Co", "3a", 0, 0, 0], ["Cu", "6c", 0, 0, 0.2492], ["Zn", "3b", 0, 0, 0.5]], "relaxed_in": "r²SCAN", "starting_structure": "a calculated one from the Alexandria database"}, "values": {"curie_temperature_K": null, "mean_field_temperature_K": null, "curie_weiss_temperature_K": 109, "model_keeps_the_order": false, "magnon_bandwidth_meV": null, "mean_spins_by_hirshfeld_partitioning_μB": {"Co": 1.22}, "chief_couplings": [{"pair": "Co–Co", "distance_Å": 4.58, "neighbours": 6, "J_meV": 2.29}, {"pair": "Co–Co", "distance_Å": 7.95, "neighbours": 6, "J_meV": 0.49}, {"pair": "Co–Co", "distance_Å": 9.16, "neighbours": 6, "J_meV": -0.67}, {"pair": "Co–Co", "distance_Å": 10.25, "neighbours": 12, "J_meV": -0.29}, {"pair": "Co–Co", "distance_Å": 12.12, "neighbours": 12, "J_meV": 0.31}, {"pair": "Co–Co", "distance_Å": 12.12, "neighbours": 12, "J_meV": -0.1}, {"pair": "Co–Co", "distance_Å": 12.96, "neighbours": 6, "J_meV": 4.24}, {"pair": "Co–Co", "distance_Å": 19.99, "neighbours": 6, "J_meV": 0.36}]}, "ground_state": {"method": "r²SCAN", "program": "dft", "energy_above_hull_meV_per_atom": 26, "magnetic_order": "ferromagnetic"}, "notes_on_the_results": {"notes": ["In this calculation it is a metal. The moments on Sc1 (0.11 μB) and Sc2 (0.24 μB) count as induced, and not as spins. Induced moments are by Hirshfeld's partitioning. The spins of Co are given the atoms' own moments, by Hirshfeld's partitioning, since the DFT code's figure for the moment that turns with each is much smaller, or of the other sign. The magnons depend on that choice, and are rough.", "All of one atom's couplings add up to: Co +28.1 meV. The model fades them out between 12 and 24 Å, and each sum is of the faded ones, though the chief couplings are given whole. Couplings that aren't listed change these sums markedly.", "Cooled in UppASD, the model ends in a spiral with a period of about 14 Å, 0.74 meV per spin below this order. That gain is 5.0% of the cooled state's energy. In that state the Co–Co pairs at 4.58 Å that are parallel in this order have a mean cosine of +0.45, and the Co–Co pairs at 12.12 Å that are parallel in this order have a mean cosine of −0.38.", "In a classical Monte Carlo (UppASD) the cooled state orders at 87 K, against 109 K in mean field. Since that state isn't the collinear order that was calculated, neither of its temperatures is given as a value. Couplings from small turns may not hold so far from the calculated order, so they suggest only that turning some spins would lower it.", "The response is on a k-mesh of 864 points, with a smearing of 0.1 eV.", "A metal's distant couplings converge slowly. In our test on 142 metals of up to 16 atoms, by the force theorem, a k-mesh 1.5 times as fine, with the couplings faded out by 36 Å, changed the mean-field temperature by a median 1%. It changed those stiffnesses and magnon speeds that we would give as values by a median 3%, and one in ten by over 14%, and it reversed the order's stability against small turns in 9 of the metals."]}, "run_times": {"this_property": ["r²SCAN single point (8 atoms, 108 k-points, spin-polarised, light settings): 5 s on 4 vCPUs (AMD EPYC).", "r²SCAN single point with exchange couplings (8 atoms, 864 k-points, spin-polarised): 6.4 min on 8 vCPUs (Intel Xeon).", "UppASD, classical Heisenberg Monte Carlo temperature scan with the model's ground state (1 spin and 214 couplings per cell, supercells of some thousands of spins): 3.5 min on 2 vCPUs (AMD EPYC).", "Together these used 58 vCPU-minutes."]}}